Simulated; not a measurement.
{"formula": "Na2NpSnO6", "space_group": "P2_1/c", "property": "orbital make-up of the electronic states", "method": {"name": "r²SCAN+U (U = 1 eV on Np), with Löwdin's projections of the states", "program": "dft", "known_error": "We haven't tested it with a U on an f shell, and without a U another choice of orbitals often changes a share by 10 to 60% of itself, and typically moves a centre by 0.1 eV, or by 0.3 for an early metal's d and 0.7 for a metal's p."}, "notes": ["The DFT code projects the states on free atoms' orbitals, made orthogonal by Löwdin's method, and our own script averages over energy, so counts and shares are approximate.", "A shell's centre is the mean energy of the middle 80% of its filled states, over all its element's atoms, and its marks are the means around their 10% and 90% points. Its count includes its share of the bonds, so a formally empty shell has one too.", "What a shell has below the lowest energy that is counted, as in the 2s bands of N, O and F, is left out, so its count can be short.", "Energies are from the valence-band top, and states are counted down to −12 eV, or −17 for Sn 5s. A shell may have gaps between its marks, so its centre is a mean and needn't be a level. Weight in a distant band can pull a mark far out, and the centre too.", "The U lowers the filled states of the shell that it acts on and raises the empty ones, so these figures depend on its size.", "In reality the 5f states of Np are much changed by spin–orbit coupling and by correlation, which are left out, so their figures are only a rough guide.", "The shares of the highest filled and the lowest empty state are means over any states that are degenerate with them. Those within 0.3 eV can differ, since a flatter band nearby can outweigh that state.", "The rest of the states lies in shells that aren't named, such as most elements' outer s, or in no orbital, as between the atoms. Most metals' empty p shells aren't projected on, so their neighbours' counts and shares take in part of that weight.", "The d shell of Np is wide enough to take in part of the neighbours' states, so its weight in the filled states can be too high.", "These states are calculated without spin–orbit coupling, which would split Sn 5p.", "The remaining notes are on the crystal's structure and ground state.", "The ground state's moments on neptunium are the spins alone, without the orbital moments that spin–orbit coupling brings. The real moments on neptunium, and their order, may be quite different, or they may vanish.", "With spin–orbit coupling a gap in r²SCAN+U is usually too narrow, so it needn't be nearer the real one than the gap without.", "r²SCAN+U can choose the wrong magnetic order, or give one to a crystal that really has none."], "caution": "The crystal's structure or ground state is in some doubt; see the notes after the results.", "structure": {"cell": {"a": 5.584, "b": 5.698, "c": 9.732, "beta": 124.9}, "sites": [["Na", "4e", 0.2591, 0.0375, 0.7506], ["Np", "2a", 0, 0, 0], ["Sn", "2d", 0.5, 0, 0.5], ["O", "4e", 0.1602, 0.0264, 0.2503], ["O", "4e", 0.25, 0.7057, 0.0471], ["O", "4e", 0.3433, 0.2056, 0.0461]], "relaxed_in": "r²SCAN+U (U = 1 eV on Np)", "starting_structure": "a calculated one from the Alexandria database"}, "values": {"filled_shells": {"Np 6d": {"electrons_per_atom": 1.7, "centre_eV": -3.08, "lower_mark_eV": -4.5, "upper_mark_eV": -1.9}, "Np 5f": {"electrons_per_atom": 3.5, "centre_eV": -1.38, "lower_mark_eV": -3.1, "upper_mark_eV": -0.3}, "Sn 5s": {"electrons_per_atom": 0.7, "centre_eV": -6.46, "lower_mark_eV": -12.5, "upper_mark_eV": -4.6}, "Sn 5p": {"electrons_per_atom": 0.9, "centre_eV": -3.75, "lower_mark_eV": -4.5, "upper_mark_eV": -1.9}, "O 2p": {"electrons_per_atom": 4.8, "centre_eV": -1.94, "lower_mark_eV": -4.2, "upper_mark_eV": -0.5}}, "shares_within_0.3_eV_of_the_valence_band_top_percent": {"O 2p": 81, "Np 5f": 13, "the rest": 6}, "shares_within_0.3_eV_of_the_conduction_band_bottom_percent": {"Np 5f": 78, "O 2p": 10, "Sn 5s": 5, "Sn 5p": 1, "the rest": 5}, "shares_of_the_highest_filled_state_percent": {"O 2p": 86, "Np 5f": 7, "the rest": 7}, "shares_of_the_lowest_empty_state_percent": {"Np 5f": 77, "O 2p": 9, "Sn 5s": 8, "the rest": 7}}, "ground_state": {"method": "r²SCAN+U", "program": "dft", "energy_above_hull_meV_per_atom": 33, "magnetic_order": "antiferromagnetic"}, "notes_on_the_results": {"notes": ["The remaining notes are on the crystal's structure and ground state.", "The electrons with a U may settle in several states, and this is the lowest that a search found in this cell."]}, "run_times": {"this_property": ["r²SCAN+U single point with density of states (20 atoms, 100 k-points, 700-point k-mesh for the density of states, spin-polarised): 2.6 min on 16 vCPUs (Intel Xeon)."]}}